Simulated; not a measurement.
{"formula": "Ca2Cu5Zn12", "space_group": "R-3m", "property": "optical response and colour of a metal", "method": {"name": "r²SCAN", "program": "dft", "known_error": "In our tests on 21 metals, its reflectance near 633 nm missed the measured one by 4 percentage points in the median, but by 19 to 28 in copper, TiN and AuAl₂, and in an earlier test by 38 in VN."}, "notes": ["The spectrum is that of independent particles, without local fields or spin–orbit coupling. The free electrons' damping isn't calculated, but taken as 0.1 eV. The transitions between bands are smeared by 0.1 eV, and their lifetimes, which would smooth peaks and dips, are left out.", "A reflectance is a flat surface's at normal incidence, and the colour is that of its mirror reflection in daylight. They and ε are means over polarisations. The film is free-standing and has that mean ε, and the sunlight is AM1.5G. The sphere is far smaller than the wavelength, and a value for a range is a mean over photon energy.", "r²SCAN puts the filled d bands of Cu too high, so any transitions from them begin too low, in a true metal by some tenths of an eV.", "The lowest plasmon is taken as the first energy at which ε₁ rises through zero with an ε₂ under 2, or under 5 if that zero is sharp. The strongest peak of energy loss can lie far higher. Over 8 eV ε₁ often grazes zero, so the plasmon can be many eV wide, and another zero could have counted. Its energy hasn't been tested against measurement."], "structure": {"cell": {"a": 8.807, "c": 12.748}, "sites": [["Ca", "6c", 0, 0, 0.3401], ["Cu", "6c", 0, 0, 0.0997], ["Cu", "9d", 0.5, 0, 0.5], ["Zn", "18f", 0.2894, 0, 0], ["Zn", "18h", 0.1626, 0.8374, 0.1809]], "relaxed_in": "r²SCAN", "starting_structure": "a calculated one from the Alexandria database"}, "values": {"unscreened_plasma_energy_of_free_electrons_eV": 4.74, "least_unscreened_plasma_energy_over_polarisations_eV": 4.68, "polarisation_of_plasmon_and_onset": "none, as they are those of the mean ε", "lowest_plasmon_eV": 12.16, "interband_onset_eV": null, "reflectance_percent": {"450 nm": 60, "550 nm": 73, "633 nm": 80, "650 nm": 80}, "permittivity_at_633_nm": {"ε1": -19, "ε2": 12}, "interband_ε2": {"0.5 eV": 161, "0.75 eV": 97, "1 eV": 63, "1.25 eV": 38, "1.5 eV": 24, "2 eV": 11, "3 eV": 9.3, "5 eV": 5.1}, "plasmonic_quality_−ε1/ε2_at_633_nm": 1.6, "colour_CIELAB": {"L*": 88, "a*": 2, "b*": 11, "C*": 11}, "sunlight_absorbed_by_an_opaque_piece_percent": 23, "daylight_through_a_10_nm_film_percent": 32, "width_of_hyperbolic_range_eV": 0.0, "absorption_of_a_small_sphere_in_water_um2_per_um3": {"400 to 700 nm": 20, "700 to 1350 nm": 2.2}, "mean_interband_ε2_from_800_to_2500_nm": 71}, "ground_state": {"method": "r²SCAN", "program": "dft", "energy_above_hull_meV_per_atom": 3, "magnetic_order": "none"}, "notes_on_the_results": {"notes": ["The free electrons' plasma energy is 4.74 eV (4.7 across c and 4.8 along c). With the transitions between bands, the lowest plasmon lies at 12.16 eV, where the mean ε₁ rises through zero and ε₂, with the free electrons' part, is 0.90.", "The mean ε₂ of the transitions between bands is already over 1 at 0.3 eV, the lowest energy that is looked at, so no onset is given. A clear window, in which it stays under 1 just above the plasmon, is looked for only where the plasmon lies under 5 eV.", "At 633 nm, depending on the polarisation, it reflects 78% across c and 84% along c, a contrast of 6 points.", "The absorption of a small sphere of it in water has no strong, clear peak between 0.5 and 5 eV, but rises to 103 μm² per μm³ by 5 eV. The sphere's plasmon needs ε₁ near −3.5 and a small ε₂."]}, "run_times": {"this_property": ["r²SCAN single point with independent-particle optics (19 atoms, 200 k-points, 229 bands, k·p interpolation between the k-points): 5.0 min on 4 vCPUs (Intel Xeon)."]}}